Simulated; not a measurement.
{"formula": "BiSiTe3", "space_group": "P-31m", "property": "surface energy and band edges", "of": {"face": "(1 1 -2 6)", "termination": "1.5 Te (out of BiSiTe3), with Si0.5Te1.5 (out of BiSiTe3) at 1.16 Å, BiSi0.5Te1.5 (out of BiSiTe3) at 2.30 Å, BiSiTe1.5 (out of BiSiTe3) at 3.44 Å and BiSiTe3 at 4.58 Å beneath it as cut"}, "method": {"name": "r²SCAN+rVV10 on a slab", "program": "dft", "known_error": "In our r²SCAN tests on ten faces, ionisation energies were 0.8 eV too low on average and up to 1.7 (MgO and ZnO), and seven faces' affinities 0.4 eV off on average and up to 1.2; the surface energy is untested."}, "notes": ["Layers, chains or molecules can stay where the learned potential left them, with forces under the limit, so the outer atoms' moves are unsure.", "The cut isn't flat, but goes round some atoms.", "The cut breaks 1.4 Bi–Te (3.16 Å) and 0.7 Si–Te (2.52 Å) bonds per nm², for the two new faces together.", "The slab is bare and stoichiometric. A learned potential (PET-OMat) chose its cut and starting positions, from which r²SCAN+rVV10 relaxed it, with its middle held. A reconstruction may have been missed.", "The remaining notes are on the crystal's structure and ground state.", "The ground state's two gaps alone don't show whether spin–orbit coupling has inverted the bands.", "Without spin–orbit coupling, the gap in r²SCAN+rVV10 of a compound of Pb, Bi or Po can be far wider than the real one, as it is in PbTe and Bi₂Te₃.", "With spin–orbit coupling a gap in r²SCAN+rVV10 is usually too narrow, unless the bands are inverted, so it needn't be nearer the real one than the gap without."], "caution": "Some of these results are doubtful; see the notes after them.", "values": {"surface_energy_J_per_m2": 0.3, "ionisation_energy_eV": 5.21, "electron_affinity_eV": 4.26, "gap_at_face_eV": 0.95, "tensile_surface_stress_averaged_over_directions_N_per_m": 0.1, "outer_atoms_move_out_from_slab_middle_A": {"Te": {"least": -0.22, "greatest": 0.01}}}, "structure": {"cell": {"a": 7.294, "c": 7.306}, "sites": [["Bi", "2c", "1/3", "2/3", 0], ["Si", "2e", 0, 0, 0.1584], ["Te", "6k", 0.3265, 0, 0.2725]], "relaxed_in": "r²SCAN+rVV10", "starting_structure": "a calculated one, made by putting other elements into a structure from the Materials Project or the Crystallography Open Database and relaxing it with the learned potential PET-OMat", "slab": {"atoms": 140, "thickness_A": 16.2, "surface_cell": {"a": 12.63, "b": 23.07, "gamma": 90.0}}}, "ground_state": {"method": "r²SCAN+rVV10", "program": "dft", "energy_above_hull_meV_per_atom": 0, "magnetic_order": "none"}, "notes_on_the_results": {"notes": ["HSE06 wasn't run on this slab, and so gives no band edges, but it gives the crystal a gap of 1.18 eV.", "The values leave out spin–orbit coupling, which takes the crystal's gap from 0.95 to 0.24 eV, and can move both band edges. If it inverts the bands, the real face may have states that cross the gap.", "Another cut of this face gives 0.29 J/m²."]}, "run_times": {"this_property": ["The learned potential PET-OMat, first guess at the structure, which DFT may not use (10 atoms): 9 s on 4 vCPUs (AMD EPYC).", "The learned potential PET-OMat, screening and relaxations of candidate slabs, 3 runs (at most 128 atoms): from 78 s (1 face) to 4.1 min (14 faces) on 16 vCPUs (AMD EPYC), summing to 7.0 min.", "r²SCAN+rVV10 relaxation in a fixed cell, 8 runs (cell with vacuum): from 10 s (30 atoms, 9 k-points, 2 steps) to 6.2 min (140 atoms, 2 k-points, 10 steps) on 16 vCPUs, summing to 20 min.", "r²SCAN+rVV10 single point, 7 runs: from 8 s (10 atoms, 36 k-points) to 26 s (30 atoms, 9 k-points, cell with vacuum) on 4 vCPUs (AMD EPYC), summing to 1.9 min.", "r²SCAN+rVV10 single point, 7 runs (cell with vacuum): from 23 s (50 atoms, 2 k-points) to 3.5 min (140 atoms, 6 k-points) on 16 vCPUs (AMD EPYC), summing to 11 min.", "r²SCAN+rVV10 single point with band energies, 4 runs (cell with vacuum): from 20 s (30 atoms, 9 k-points, bands at 7 k-points) to 8.4 min (140 atoms, 6 k-points, bands at 9 k-points) on 16 vCPUs (AMD EPYC), summing to 16 min.", "r²SCAN+rVV10 single point with band energies, 2 runs (10 atoms, bands at 1 k-point): 9 s (3×3×3 k-mesh) and 11 s (4×4×4 k-mesh) on 4 vCPUs (AMD EPYC).", "HSE06 single point with band energies (10 atoms, 4×4×4 k-mesh, bands at 2 k-points): 33 s on 16 vCPUs (AMD EPYC).", "HSE06 single point (20 atoms, 4 k-points, cell with vacuum): 1.8 min on 16 vCPUs (AMD EPYC).", "HSE06 single point (50 atoms, 2 k-points, cell with vacuum): 54 min on 32 vCPUs (AMD EPYC).", "Together these used 44 vCPU-hours.", "These runs were for 4 cuts of its faces together."]}}